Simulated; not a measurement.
{"formula": "DyMn2Si2", "space_group": "I4/mmm", "property": "optical response and colour of a metal", "method": {"name": "r²SCAN", "program": "our DFT code", "known_error": "In our tests on 21 metals, its reflectance near 633 nm missed the measured one by 4 percentage points in the median, but by 19 to 28 in copper, TiN and AuAl₂, and in an earlier test by 38 in VN."}, "notes": ["The spectrum is that of independent particles, without local fields or spin–orbit coupling. The free electrons' damping isn't calculated, but taken as 0.1 eV. The transitions between bands are smeared by 0.1 eV, and their lifetimes, which would smooth peaks and dips, are left out.", "A reflectance is a flat surface's at normal incidence, and the colour is that of its mirror reflection in daylight. They and ε are means over polarisations. The film is free-standing and has that mean ε, and the sunlight is AM1.5G. The sphere is far smaller than the wavelength, and a value for a range is a mean over photon energy. The dip is the lowest clear local minimum from 390 to 750 nm, and its place is only rough.", "These are the figures of the magnetic order that is given, and can change much with that order. The plasma energy and colour can be far off if the moments are false. The 4f electrons of Dy are held in the core, so every transition from or to them is missing.", "The lowest plasmon is taken as the first energy at which ε₁ rises through zero with an ε₂ under 2, or under 5 if that zero is sharp. The strongest peak of energy loss can lie far higher. Over 8 eV ε₁ often grazes zero, so the plasmon can be many eV wide, and another zero could have counted. Its energy hasn't been tested against measurement.", "The remaining notes are on the crystal's structure and ground state.", "Dy is calculated as trivalent, with its 4f electrons held in the core, so their moment and levels are left out. Its PAW file is pslibrary's, regenerated with an added f projector that was set by agreement with VASP.", "r²SCAN can give a metal moments that are too large, or that the real one lacks, and can choose the wrong order."], "values": {"unscreened_plasma_energy_of_free_electrons_eV": 3.33, "least_unscreened_plasma_energy_over_polarisations_eV": 3.18, "polarisation_of_plasmon_and_onset": "along c", "lowest_plasmon_eV": 17.23, "interband_onset_eV": null, "reflectance_percent": {"450 nm": 47, "550 nm": 47, "633 nm": 49, "650 nm": 50}, "permittivity_at_633_nm": {"ε1": 3.1, "ε2": 17}, "dip_in_reflectance": {"wavelength_nm": 510, "reflectance_percent": 44}, "interband_ε2": {"0.5 eV": 27, "0.75 eV": 32, "1 eV": 29, "1.25 eV": 23, "1.5 eV": 22, "2 eV": 17, "3 eV": 13, "5 eV": 8.0}, "colour_CIELAB": {"L*": 74, "a*": 3, "b*": 0, "C*": 3}, "sunlight_absorbed_by_an_opaque_piece_percent": 48, "daylight_through_a_10_nm_film_percent": 28, "width_of_hyperbolic_range_eV": 0.0, "absorption_of_a_small_sphere_in_water_um2_per_um3": {"400 to 700 nm": 15, "700 to 1350 nm": 5.3}, "mean_interband_ε2_from_800_to_2500_nm": 27}, "structure": {"cell": {"a": 3.876, "c": 10.464}, "sites": [["Dy", "2a", 0, 0, 0], ["Mn", "4d", 0, 0.5, 0.25], ["Si", "4e", 0, 0, 0.3825]], "relaxed_in": "r²SCAN", "starting_structure": "a calculated one from the Materials Project"}, "ground_state": {"method": "r²SCAN", "program": "our DFT code", "energy_above_hull_meV_per_atom": 0, "magnetic_order_without_4f_moments": "antiferromagnetic"}, "notes_on_the_results": {"notes": ["The free electrons' plasma energy is 3.33 eV (3.2 across c and 3.6 along c). The plasmon is given for light polarised along c, where the crystal conducts best. That polarisation's ε₁ first rises through zero at 2.03 eV, but with an ε₂ of 12 that is too damped to count as a plasmon. The lowest zero that is sharp, or has little loss, is the plasmon at 17.23 eV.", "Up to 8 eV, the mean ε₂ of the transitions between bands has local peaks of 32 at 0.8 eV and 9.5 at 6.7 eV. For light polarised along c, the ε₂ of the transitions between bands is already over 1 at 0.3 eV, the lowest energy that is looked at, so no onset is given. A clear window, in which it stays under 1 just above the plasmon, is looked for only where the plasmon lies under 5 eV.", "At 633 nm, by axis, ε is 5.5 + 19i across c and −1.8 + 13i along c.", "Between 0.5 and 5 eV, a small sphere of it in water absorbs with its most prominent peak at 4.60 eV, where its cross-section for each volume is 55 μm² per μm³ and ε is 0.15 + 6.5i for the polarisation that absorbs most. The sphere's plasmon needs ε₁ near −3.5 and a small ε₂.", "From 0.54 eV to 2.03 eV, ε₁ is negative for one polarisation and positive for another, and that is the widest of several such stretches. But to count as hyperbolic it has to be larger in size than ε₂ in both, and no such range is 0.05 eV wide. Within that stretch it comes nearest at 1.24 eV, where ε is 11 + 22i across c and −9.8 + 26i along c."]}, "run_times": {"this_property": ["Our DFT code, r²SCAN single point with independent-particle optics (10 atoms, 588 k-points, 78 empty bands, spin-polarised): 16 min on 16 vCPUs (AMD EPYC)."]}}